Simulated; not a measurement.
{"formula": "Hf3PtCu2", "space_group": "P-3m1", "property": "Bader charges", "method": {"name": "r²SCAN, with Bader's analysis of the density", "program": "our DFT code", "known_error": "In our tests on over 100 crystals, our DFT code's and VASP's mean charges of an element differed by 0.01 e in the median, and by about 0.3 e at most, in perchlorates, where our DFT code's match a calculation with all the electrons."}, "notes": ["Sites are numbered by element in the order of the structure's list, and are given only where an element's atoms differ by 0.05 e or more.", "A Bader charge is not an oxidation state: in a salt it's usually smaller, and in an alloy it also counts how the atoms share the space.", "Our own script averages the atoms' charges, and gives any maximum of the density on a bond between two like atoms of a non-metal or metalloid to those atoms.", "Electrons between the atoms, as in an electride, count as an atom's unless the density has a maximum there.", "The values leave out spin–orbit coupling."], "values": {"mean_charges_e": {"Hf": 1.51, "Pt": -2.45, "Cu": -1.05}, "charges_of_unlike_sites_e": {"Hf1": 1.47, "Hf2": 1.54}, "mean_basin_volumes_Å3": {"Hf": 14.4, "Pt": 26.5, "Cu": 17.2}}, "structure": {"cell": {"a": 4.593, "c": 5.689}, "sites": [["Hf", "1a", 0, 0, 0], ["Hf", "2d", "1/3", "2/3", 0.3352], ["Pt", "1b", 0, 0, 0.5], ["Cu", "2d", "1/3", "2/3", 0.8664]], "relaxed_in": "r²SCAN", "starting_structure": "a calculated one from the Alexandria database"}, "ground_state": {"method": "r²SCAN", "program": "our DFT code", "energy_above_hull_meV_per_atom": 87, "magnetic_order": "none"}, "run_times": {"this_property": ["Our DFT code, r²SCAN single point with Bader charges (6 atoms, 972 k-points): 26 s on 4 vCPUs (AMD EPYC)."]}}